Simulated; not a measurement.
{"formula": "NiRh4CuAl2", "space_group": "P4/mmm", "property": "electric field gradients and quadrupole couplings", "method": {"name": "r²SCAN", "program": "our DFT code", "known_error": "In our tests on 74 crystals, none a known magnet or with a U, 83 quadrupole couplings lay typically 10% from the measured ones, but small ones can be far off, and in four salts with nearly degenerate d orbitals Fe's Mössbauer splittings were mostly 1.6 to 3 times too large."}, "notes": ["The gradients are for atoms at rest. Vzz is the tensor's principal value of largest size. A coupling is the size of eQVzz/h, for the isotope's tabulated quadrupole moment Q (Stone, IAEA, INDC(NDS)-0833, 2021). A site's number counts its element's sites in the structure's order.", "The gradient at Ni is less sure than the known error says. In our repeats of gradients over 0.3 × 10²¹ V/m² that passed our other checks, our DFT code's and VASP's sizes differed by over a quarter at 17 of 48 sites of Ni and 12 of 44 of Ir, against 4% of all others.", "The gradients are those of the magnetic state, whose order, uneven filling of the orbitals or slight distortion can give a site a gradient or an asymmetry that the structure's symmetry forbids. Where it makes a site's atoms differ, the largest is given. An NQR line leaves out the hyperfine field of that order, which would split it.", "The remaining notes are on the crystal's structure and ground state.", "r²SCAN can give a metal moments that are too large, or that the real one lacks, and can choose the wrong order."], "caution": "Some of these results are doubtful; see the notes after them.", "values": {"sites": {"Ni": {"Vzz_1e21_V_per_m2": 1.73, "asymmetry": 0.0, "isotope": "61Ni", "quadrupole_coupling_size_MHz": 6.77, "highest_NQR_line_MHz": 3.38}, "Rh": {"Vzz_1e21_V_per_m2": 1.89, "asymmetry": 0.62}, "Cu": {"Vzz_1e21_V_per_m2": 0.5, "asymmetry": 0.0, "Vzz_axis": "along c", "isotope": "63Cu", "quadrupole_coupling_size_MHz": 2.66, "highest_NQR_line_MHz": 1.33}, "Al1": {"Vzz_1e21_V_per_m2": -0.01}, "Al2": {"Vzz_1e21_V_per_m2": 0.0}}}, "structure": {"cell": {"a": 4.177, "c": 5.922}, "sites": [["Ni", "1a", 0, 0, 0], ["Rh", "4i", 0, 0.5, 0.2474], ["Cu", "1d", 0.5, 0.5, 0.5], ["Al", "1b", 0, 0, 0.5], ["Al", "1c", 0.5, 0.5, 0]], "relaxed_in": "r²SCAN", "starting_structure": "a calculated one from the Open Quantum Materials Database"}, "ground_state": {"method": "r²SCAN", "program": "our DFT code", "energy_above_hull_meV_per_atom": 33, "magnetic_order": "ferromagnetic"}, "notes_on_the_results": {"notes": ["By Löwdin's projections, Cu's d orbitals hold 9.70 electrons, and dxy + dx²−y² − (dxz + dyz)/2 − dz² is +0.01, with z along the axis of Vzz. These counts move charge from anions to cations, so they compare only between sites with like neighbours, and to about 0.03 electron. A positive imbalance makes Vzz more positive, but uneven p orbitals, which aren't counted, often outweigh it.", "At Al2, Vzz is under 0.005 in size, and is counted as zero.", "At Ni, Rh and Al1, a coarser mesh of k-points may change the gradient by up to a quarter, or by 0.04 × 10²¹ V/m² where it is small.", "At Al1 the asymmetry comes out as 0.00, and 27Al's coupling and highest NQR line as 0.049 and 0.015 MHz. Only Vzz is given as a value, and it shows only that the gradient is near zero, since in a metal so small a one may be mostly the k-mesh's noise."]}, "run_times": {"this_property": ["Our DFT code, r²SCAN single point with electric field gradients, 2 runs (8 atoms, spin-polarised): 40 s (1,792 k-points) and 58 s (3,872 k-points) on 16 vCPUs (AMD EPYC).", "Our DFT code, r²SCAN single point (8 atoms, 1,152 k-points, spin-polarised): 92 s on 4 vCPUs (AMD EPYC).", "Together these used 32 vCPU-minutes."]}}